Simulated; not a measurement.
{"formula": "Sr2TiPt4Ge3", "space_group": "P-4m2", "property": "plasma frequency and Fermi velocity", "method": {"name": "r²SCAN", "program": "The DFT code and BoltzTraP2 26.3.1", "known_error": "In our tests on 28 metals, its plasma frequencies missed the measured ones by 13% in the median and were mostly too high, most of all in the magnets Fe and FeSn, at 1.7 and 2.6 times the measured."}, "notes": ["BoltzTraP2 interpolated the bands from 387 irreducible k-points. The sums over the Fermi surface are at 300 K, without spin–orbit coupling. The plasma frequency is Drude's, unscreened. All electrons are taken to have one mean free path λ, which isn't calculated. Correlations that make electrons heavier are left out.", "These are the figures of the magnetic order that is given, and can change much with that order.", "The remaining notes are on the crystal's structure and ground state.", "r²SCAN can give a metal moments that are too large, or that the real one lacks, and can choose the wrong order."], "caution": "The crystal's structure or ground state is in some doubt; see the notes after the results.", "values": {"plasma_frequency_eV": 2.9, "rms_fermi_velocity_1e5_m_per_s": 3.95, "resistivity_times_mean_free_path_1e-16_ohm_m2": 25.2, "lowest_plasma_frequency_eV": 1.4, "highest_plasma_frequency_eV": 3.42, "resistivity_times_mean_free_path_along_best_axis_1e-16_ohm_m2": 18.9, "resistivity_times_mean_free_path_along_worst_axis_1e-16_ohm_m2": 74.7}, "structure": {"cell": {"a": 4.352, "c": 10.422}, "sites": [["Sr", "2g", 0, 0.5, 0.2551], ["Ti", "1a", 0, 0, 0], ["Pt", "1c", 0.5, 0.5, 0.5], ["Pt", "1d", 0, 0, 0.5], ["Pt", "2g", 0, 0.5, 0.8666], ["Ge", "1b", 0.5, 0.5, 0], ["Ge", "2g", 0, 0.5, 0.6272]], "relaxed_in": "r²SCAN", "starting_structure": "a calculated one from the Alexandria database"}, "ground_state": {"method": "r²SCAN", "program": "dft", "energy_above_hull_meV_per_atom": 90, "magnetic_order": "antiferromagnetic", "kind_of_order_is_decided_in_this_method": false}, "notes_on_the_results": {"notes": ["The plasma frequency is 3.42 eV in the ab plane and 1.40 along c, with a root mean square of 2.90. On their own k-mesh, these sums have 0.41 states per eV and atom at the Fermi level.", "The resistivity times λ is 18.9 × 10⁻¹⁶ Ω m² in the ab plane and 74.7 along c, with a harmonic mean of 25.2.", "The remaining notes are on the crystal's structure and ground state.", "The magnetic order is undecided, since the lowest states are too close to rank with confidence."]}, "run_times": {"this_property": ["r²SCAN single point with band energies, 8 runs (20 atoms, 256 k-points, spin-polarised): from 1.8 min (bands at 194 k-points) to 9.3 min (bands at 320 k-points) on 16 vCPUs, summing to 27 min.", "BoltzTraP2, band interpolation and Boltzmann transport, 4 runs (20 atoms): from 5 s (28 bands, 40 irreducible k-points) to 7 s (28 bands, 387 irreducible k-points) on 4 vCPUs (AMD EPYC), summing to 22 s.", "Together these used 7.3 vCPU-hours."]}}